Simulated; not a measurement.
{"formula": "K4Pd(PO4)2", "space_group": "C2/m", "property": "spin–orbit splittings at the band edges", "method": {"name": "r²SCAN with spin–orbit coupling", "program": "dft", "known_error": "In our tests on 11 semiconductors with no atom heavier than tellurium, r²SCAN's split-off energies were typically 5% under the measured ones (in Carrier and Wei, arXiv:cond-mat/0403409), while its gaps are usually too narrow, and its spin splittings have had only one test against measurement (Sakano et al., arXiv:1205.3005)."}, "notes": ["The bands, and so the gap, were made self-consistent with spin–orbit coupling, with no atom moved.", "The crystal has an inversion, which with time reversal keeps every level twofold, so no band's spins are split.", "Coordinates of k are in the reciprocal axes of the conventional cell.", "The remaining notes are on the crystal's structure and ground state.", "In our tests on compounds of Rh, Ir, Pd, Pt or Au with oxygen or a halogen, the gap in r²SCAN was typically 30 to 50% narrower than HSE06's, which may itself be too wide."], "structure": {"cell": {"a": 9.103, "b": 7.795, "c": 7.144, "beta": 97.87}, "sites": [["K", "4g", 0, 0.2511, 0], ["K", "4i", 0.3342, 0, 0.355], ["Pd", "2c", 0, 0, 0.5], ["P", "4i", 0.2273, 0, 0.7815], ["O", "4i", 0.2156, 0, 0.9917], ["O", "4i", 0.3873, 0, 0.7432], ["O", "8j", 0.1367, 0.1544, 0.6781]], "relaxed_in": "r²SCAN", "starting_structure": "a calculated one from the Open Quantum Materials Database"}, "values": {"r²SCAN_gap_without_the_coupling_eV": 2.44, "r²SCAN_gap_with_the_coupling_eV": 2.42, "valence_top_at": "near k = (0.71, 0.04, 0.42)", "conduction_bottom_at": "zone-boundary point k = (0, 0, 0.5)", "valence_spin_splitting_meV": 0, "valence_spin_splitting_coefficient_α_eV_Å": 0, "conduction_spin_splitting_meV": 0, "conduction_spin_splitting_coefficient_α_eV_Å": 0}, "ground_state": {"method": "r²SCAN", "program": "dft", "energy_above_hull_meV_per_atom": 6, "magnetic_order": "none"}, "notes_on_the_results": {"notes": ["Without the coupling, neither edge is a threefold level that lies clear of the other bands, so no split-off energy is given.", "The remaining notes are on the crystal's structure and ground state.", "The crystal's relaxation began in space group P-1 with 15 atoms in the primitive cell, and ended within 0.03 Å of the higher symmetry of space group C2/m."]}, "run_times": {"this_property": ["r²SCAN+SOC single point with band energies (15 atoms, 48 k-points, with a search for the band edges over many further k-points): 24 s on 16 vCPUs (Intel Xeon)."]}}